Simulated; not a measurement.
{"reaction": "Zn(CF3)2 → Zn(CF3) + CF3", "what": "Loss of CF3 from bis(trifluoromethyl)zinc as a radical, in the gas", "ligands": {"CF3": "trifluoromethyl"}, "about": "Each species is calculated as one uncharged molecule in vacuum, in its lowest form found, whatever its form in a real solid, liquid or vapour. Molecules are chosen to fill series, and some have never been made.", "series": ["Loss of CF3 from M(CF3)2 as a radical, in the gas", "Loss of X from Zn(CF3)X as a radical, in the gas", "Loss of X from ZnX2 as a radical, in the gas", "Loss of CF3 from Zn(CF3)Z as a radical, in the gas"], "method": {"program": "The DFT code, in Gaussian basis sets, with all electrons and scalar relativity (X2C).", "structures": "Shapes, conformers and spins were searched with the learned potential OrbMol-v2. The lowest few of each spin were then relaxed in PBE0-D3(BJ), which also gave the harmonic vibrations. That used x2c-TZVPPall on C and H, and the energies' basis on other atoms.", "energies": "Single points on those structures, each with a search for lower electronic states, in x2c-TZVPPall (quadruple zeta from K on) with added diffuse functions, and with no counterpoise correction. Open shells are unrestricted, and so is a singlet where that lowers it. Each species has the spin that is lowest in ωB97M-V, which is the main method. ωB97M(2) is a double hybrid.", "CCSD(T)": "On restricted Hartree–Fock orbitals, in x2c-TZVPPall, plus MP2's change on going to x2c-QZVPPall with added diffuse functions. Hf to Hg instead have cc-pwCVTZ-PP and cc-pwCVQZ-PP, with core potentials. The valence is correlated, with any shells just under it, and the rest is frozen. It isn't extrapolated to a complete basis.", "thermal_terms": "An ideal gas at 1 bar, of rigid rotors with PBE0-D3(BJ)'s unscaled harmonic vibrations. The entropy of modes under about 100 cm⁻¹ is damped by Grimme's formula. Only one conformer counts, so entropies and free energies of floppy molecules are rough. All the methods share these terms, and the spin–orbit shift.", "charges_and_bond_orders": "Intrinsic charges and spin populations come from the DFT code's own form of intrinsic atomic orbitals, and bond orders are Wiberg–Mayer indices in similar orbitals.", "spin_orbit_coupling": "Only degenerate radicals' first-order lowering is counted, from their PBE0 orbitals, or for a free atom from the DFT code's built-in PBE atom."}, "check_against_measurements": "Bonds like this one missed the check: ωB97M-V puts the first bonds of ZnEt2, CdMe2 and HgMe2 15 to 26% over their measured values, and CCSD(T) is high too. On 36 measured main-group bond enthalpies (nearly all to H, halogens or alkyls, and none of them to Ga or In), ωB97M-V is off by a mean of 10 kJ/mol (3.1%), and passes the marks that were set beforehand.", "check_of_the_search": "Of 139 random reactions that were searched again, with 2.5 times the effort and other random starts, 0 of 263 species and 2 of 32 saddles came out over 4 kJ/mol lower. The largest fall in a barrier was 41 kJ/mol (13%). The reaction enthalpies moved by a mean of 0.1 kJ/mol (0.04%). That leaves out 1 whose repeat hadn't ended.", "products_less_reactants": {"enthalpy_at_298_K_kJ_per_mol": {"ωB97M-V": 300.5, "PBE0-D3(BJ)": 274.5, "r²SCAN-D4": 271.2, "ωB97M(2)": 300.7, "CCSD(T)": 307.1}, "agreement": "The 5 values agree on its sign. They span 36 kJ/mol, or 12% of ωB97M-V's.", "its_parts_kJ_per_mol": {"ωB97M-V electronic energy": 305.6, "spin–orbit shift": 0.0, "PBE0-D3(BJ) zero-point energy": -4.8, "heating to 298 K": -0.3}, "PBE0-D3(BJ)_entropy_at_298_K_J_per_mol_K": 177, "ωB97M-V_Gibbs_energy_at_1_bar_kJ_per_mol": {"298 K": 248, "500 K": 210, "700 K": 172}, "D3(BJ)_dispersion's_part_of_PBE0's_value_kJ_per_mol": 4.1}, "the_broken_bond_in_PBE0-D3(BJ)": {"ligand": "CF3", "distances_Å": {"Zn–C": 1.975}, "bond_order": 0.49, "relaxed_force_constant_N_per_m": 209, "ligand's_intrinsic_charge_e": -0.58, "ligand's_Bader_charge_e": -0.47, "electronic_energy_to_part_the_unrelaxed_fragments_kJ_per_mol": 309, "their_relaxation_afterwards_kJ_per_mol": {"the rest": -5, "the ligand": -24}}, "ceilings_on_the_rate": {"method": "A rough ceiling, as no path was searched: the equilibrium constant, times the rate at which the two products would rejoin if every collision of hard spheres 5 Å across did so, and at most kT/h. A barrier to rejoining, a change of spin or the need to line up makes the real rate lower, perhaps by powers of ten. It's the forward rate alone, in the high-pressure limit, so a small molecule at a reactor's pressure can be far slower, and a surface far faster. The rates aren't checked against measurements, and an error of 10 kJ/mol changes one 8-fold at 300 °C. The methods share their entropies, whose error can be tenfold too, and isn't in the spread.", "200 °C": {"log10_of_the_rate_per_s": {"ωB97M-V": -13.9, "PBE0-D3(BJ)": -11.1, "r²SCAN-D4": -10.7, "ωB97M(2)": -14.0, "CCSD(T)": -14.7}, "spread_across_methods_in_powers_of_ten": 4.0, "in_ωB97M-V": {"set_by": "the products' parting", "ΔH_kJ_per_mol": 298, "log10_of_the_prefactor_of_exp(−ΔH/RT)_per_s": 19.0}}, "300 °C": {"log10_of_the_rate_per_s": {"ωB97M-V": -8.1, "PBE0-D3(BJ)": -5.8, "r²SCAN-D4": -5.5, "ωB97M(2)": -8.2, "CCSD(T)": -8.7}, "spread_across_methods_in_powers_of_ten": 3.3, "in_ωB97M-V": {"set_by": "the products' parting", "ΔH_kJ_per_mol": 296, "log10_of_the_prefactor_of_exp(−ΔH/RT)_per_s": 18.9}}, "400 °C": {"log10_of_the_rate_per_s": {"ωB97M-V": -4.1, "PBE0-D3(BJ)": -2.1, "r²SCAN-D4": -1.8, "ωB97M(2)": -4.1, "CCSD(T)": -4.6}, "spread_across_methods_in_powers_of_ten": 2.8, "in_ωB97M-V": {"set_by": "the products' parting", "ΔH_kJ_per_mol": 295, "log10_of_the_prefactor_of_exp(−ΔH/RT)_per_s": 18.8}}}, "species": [{"species": "Zn(CF3)2", "name": "bis(trifluoromethyl)zinc", "formula": "C2F6Zn", "spin": "singlet", "starts_relaxed": {"by the learned potential": 16, "by DFT, until clearly higher": 2}, "in_PBE0-D3(BJ)": {"bonds_to_the_centre": [{"ligand": "CF3", "count": 2, "distances_Å": {"Zn–C": 1.975}, "bond_order": 0.49, "relaxed_force_constant_N_per_m": 209, "ligand's_intrinsic_charge_e": -0.58}], "angles_degrees": {"C–Zn–C": [180]}, "centre's_charge_e": {"intrinsic": 1.15, "Bader": 0.94}, "dipole_moment_D": 0.0, "highest_filled_level_eV": -8.76, "orbital_gap_eV": 7.3, "zero_point_energy_kJ_per_mol": 70.4, "entropy_at_298_K_J_per_mol_K": 403, "strongest_harmonic_infrared_bands_[cm⁻¹,km/mol]": [[249, 8], [366, 52], [729, 1], [1102, 920], [1173, 501]], "atoms_Å": "Zn 0.000 0.000 0.000; F -2.262 -0.556 -1.528; C -1.845 0.346 -0.616; F -1.976 1.558 -1.193; F -2.739 0.306 0.394; F 1.980 -1.565 1.179; C 1.844 -0.346 0.617; F 2.741 -0.290 -0.390; F 2.255 0.547 1.541"}}, {"species": "Zn(CF3)", "name": "(trifluoromethyl)zinc", "formula": "CF3Zn", "spin": "doublet", "⟨S²⟩_in_ωB97M-V": 0.757, "starts_relaxed": {"by the learned potential": 16, "by DFT, until clearly higher": 3}, "in_PBE0-D3(BJ)": {"bonds_to_the_centre": [{"ligand": "CF3", "count": 1, "distances_Å": {"Zn–C": 2.087}, "bond_order": 0.51, "relaxed_force_constant_N_per_m": 108, "ligand's_intrinsic_charge_e": -0.58}], "centre's_charge_e": {"intrinsic": 0.58, "Bader": 0.42}, "centre's_intrinsic_spin_population": 0.57, "dipole_moment_D": 2.37, "highest_filled_level_eV": -6.16, "orbital_gap_eV": 3.06, "zero_point_energy_kJ_per_mol": 33.3, "entropy_at_298_K_J_per_mol_K": 316, "strongest_harmonic_infrared_bands_[cm⁻¹,km/mol]": [[232, 8], [509, 1], [707, 20], [1072, 419], [1109, 515]], "atoms_Å": "Zn 0.000 0.000 0.000; F -0.823 0.370 -2.731; C -0.323 1.120 -1.732; F -1.194 2.126 -1.527; F 0.812 1.676 -2.193"}}, {"species": "CF3", "name": "trifluoromethyl radical", "formula": "CF3", "smiles": "F[C](F)F", "spin": "doublet", "⟨S²⟩_in_ωB97M-V": 0.752}], "run_times": ["search over shapes, conformers and spins, with the learned potential OrbMol-v2, 3 runs (4 to 9 atoms): 13 to 43 s each on 4 vCPUs (AMD EPYC, Intel Xeon).", "PBE0-D3(BJ) relaxations and vibrations, in the DFT code, 3 runs (4 to 9 atoms): 25 to 387 s each on 4 vCPUs (AMD EPYC).", "single points in four functionals, with PBE0's charges and bond orders, in the DFT code, 3 runs (4 to 9 atoms): 10 to 103 s each on 4 vCPUs (AMD EPYC).", "CCSD(T) in a triple-zeta basis, and MP2 in a quadruple-zeta one, in the DFT code (9 atoms): 201 s on 16 vCPUs (AMD EPYC).", "CCSD(T) in a triple-zeta basis, and MP2 in a quadruple-zeta one, in the DFT code (5 atoms): 159 s on 8 vCPUs (AMD EPYC).", "CCSD(T) in a triple-zeta basis, and MP2 in a quadruple-zeta one, in the DFT code (4 atoms): 17 s on 4 vCPUs (AMD EPYC).", "PBE0-D3(BJ) single points of the two unrelaxed fragments, in the DFT code (5 atoms): 8 s on 4 vCPUs (AMD EPYC)."]}